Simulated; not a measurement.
{"material": "HfO2 with Mg on 3.12% of the cation sites and compensating vacancies on 1.56% of the O sites, as a (001) film at -2% biaxial strain", "wanted": "its permittivity, stiffness and piezoelectric constants", "series": ["Fluorite oxides with 1 Mg on cation sites and 1 anion vacancy, in a cell of 32 formula units, as a (001) film at -2% strain: the host changes", "HfO2 with 1 X on cation sites and 1 anion vacancy, in a cell of 32 formula units, as a (001) film at -2% strain: the element X changes", "HfO2 with 1 Mg on cation sites and 1 anion vacancy, in a cell of 32 formula units, as a (001) film: the strain changes", "HfO2 with n Mg on cation sites and n anion vacancies, in a cell of 32 formula units, as a (001) film at -2% strain: the number n changes"], "method": "Plane-wave PAW DFT in our DFT code, at 0 K, in a neutral periodic cell of 32 formula units, Hf31MgO63, with a smooth cutoff centred at 570 eV (510 in HSE06). Structures were searched with the learned potential PET-MAD, and relaxed on the forces of r²SCAN+rVV10. The cations are in one fixed quasi-random arrangement. Vacancies and guest anions are on the lowest sites that a search of each stress-free phase found. The search for the tetragonal phase leans against forms in which Hf and Zr lose their eighth bond, so such a form can lie lower. The film is a bulk cell with no surfaces, whose plane is held at this strain from the same composition's stress-free polar phase (positive is tensile). It can stretch and shear out of that plane. The other phases are clamped to that plane, each in the lowest of the orientations that fit it best. One that wasn't found may last in an orientation that fits less well. Values in r²SCAN, PBEsol and LDA are each relaxed again in that functional, on its own lattice. Gaps are between the last filled and the first empty level on four k-points that include Γ, after a search for lower electronic states, and HSE06's are on the r²SCAN+rVV10 structures. Optical permittivities and Born charges are by perturbation theory, on k-points that our DFT code refines. The ions' harmonic response, the stiffness and the Berry phases are by finite differences on the k-point (¼, ¼, ¼).", "definitions": "Permittivities are relative and at fixed strain, stiffnesses are at fixed field, and piezoelectric constants are the proper ones. All are those of one domain, with no part from moving walls, hopping defects or a change of phase. Axes 1, 2 and 3 are x, y and z, which lie along or near each cell's a, b and c. In the polar phase a is the long axis, and c points along the polarisation as counted from the fluorite structure. The tetragonal phase has a cell like the fluorite's, and its fourfold axis is that of its largest shift, which is usually a. d33f is along the normal of the film, with the plane across it clamped. A mean is a third of the trace. Stiffnesses are the slopes of the stress in the strained state, and C13 is that of σ3. The effective polar frequency is that at which one vibration with all the Born charges' strength would give the ions' part of the permittivity. The shifts are means along axis 3, for a field or a strain along it, and linearity is tested only there. Coordinations are Hoppe's effective ones.", "known_errors": ["Mean errors of r²SCAN+rVV10 against measurements at room temperature, with marks that were set beforehand: monoclinic and polar fluorites' static permittivity, 17% on 4 values (mark 25%); bulk yttria-stabilised zirconia's static permittivity, 21% on 4 values (mark 20%) and 44% on 1 change with doping, which misses; doped tetragonal and cubic films' static permittivity, 41% on 6 values (mark 25%), which misses; yttria-stabilised zirconia's optical permittivity, 9% on 1 value (mark 10%).", "For HfO2 and its alloys alone, the sizes were off by these amounts: static permittivity −31 to +145% (8 values).", "For ZrO2 and its alloys alone, the sizes were off by these amounts: static permittivity −11 to +27% (6 values); optical permittivity +9% (1 value).", "Laboratories differ by up to about half on these permittivities. Stiffnesses, piezoelectric constants, strained films and uncompensated vacancies weren't checked against measurements.", "Against denser k-meshes, in one or two doped cells, the semilocal permittivities, stiffnesses and e33 moved by 0.2% at most, and the shears' e by under 2%, but the one k-point splits tetragonal HfO2's two equal principal values by up to 6%.", "In 16 polar cells VASP, along our DFT code's patterns of shifts, differed on average by 2.9% in the ions' part of ε33, 3.7% in e33 and 0.6% in C33.", "In 3 doped hafnias, the standard deviation between two or three quasi-random arrangements was 0 to 2% in the monoclinic phase's mean static permittivity, 1 to 5% in the polar one's, 18 to 39% in the tetragonal one's and 7 to 43% in e33.", "In 5 doped zirconias, the standard deviation between two or three quasi-random arrangements was 0 to 1% in the monoclinic phase's mean static permittivity, 1 to 10% in the polar one's, 2 to 7% in the tetragonal one's and 3 to 32% in e33."], "doubts": ["Some of these results are doubtful; see the notes after them."], "phases": {"polar orthorhombic (Pca2₁)": {"mean_static_permittivity": {"r²SCAN+rVV10": 19.5, "r²SCAN": 19.9, "PBEsol": 20.6, "LDA": 19.8}, "static_permittivity_normal_to_the_film": {"r²SCAN+rVV10": 21.0, "r²SCAN": 21.4, "PBEsol": 21.9, "LDA": 20.9}, "static_permittivity_11_22_33": {"r²SCAN+rVV10": [17.2, 20.1, 21.0], "r²SCAN": [17.6, 20.6, 21.4], "PBEsol": [18.3, 21.7, 21.9], "LDA": [17.6, 20.9, 20.9]}, "mean_optical_permittivity": {"r²SCAN+rVV10": 4.68, "r²SCAN": 4.65, "PBEsol": 5.07, "LDA": 5.1}, "e33_C_per_m2": {"r²SCAN+rVV10": -0.64, "r²SCAN": -0.49, "PBEsol": -0.59, "LDA": -0.76}, "e31_C_per_m2": {"r²SCAN+rVV10": -0.7, "r²SCAN": -0.84, "PBEsol": -0.68, "LDA": -0.52}, "e32_C_per_m2": {"r²SCAN+rVV10": -1.43, "r²SCAN": -1.39, "PBEsol": -1.38, "LDA": -1.39}, "e15_C_per_m2": {"r²SCAN+rVV10": -0.02, "r²SCAN": -0.06, "PBEsol": -0.01, "LDA": 0.03}, "e24_C_per_m2": {"r²SCAN+rVV10": 0.76, "r²SCAN": 0.75, "PBEsol": 0.8, "LDA": 0.84}, "d33f_pm_per_V": {"r²SCAN+rVV10": -1.47, "r²SCAN": -1.12, "PBEsol": -1.4, "LDA": -1.73}, "C11_C22_C33_GPa": {"r²SCAN+rVV10": [461, 414, 437], "r²SCAN": [449, 415, 436], "PBEsol": [439, 395, 418], "LDA": [467, 413, 437]}, "C23_C13_C12_GPa": {"r²SCAN+rVV10": [155, 144, 202], "r²SCAN": [153, 137, 193], "PBEsol": [150, 141, 194], "LDA": [160, 156, 213]}, "C44_C55_C66_GPa": {"r²SCAN+rVV10": [95, 102, 146], "r²SCAN": [94, 98, 143], "PBEsol": [88, 95, 138], "LDA": [92, 102, 146]}, "gap_eV": {"r²SCAN+rVV10": 4.21, "r²SCAN": 4.3, "PBEsol": 3.77, "LDA": 3.72, "HSE06": 5.39}, "lattice_constants_A": {"r²SCAN+rVV10": [5.118, 4.915, 5.121], "r²SCAN": [5.134, 4.927, 5.134], "PBEsol": [5.116, 4.915, 5.122], "LDA": [5.07, 4.876, 5.08]}, "what_explains_them_in_r²SCAN+rVV10": {"angles_deg": [89.9, 90.1, 90.0], "volume_per_cation_site_A3": 32.21, "density_g_per_cm3": 10.578, "by_element": {"Mg": {"coordination": 5.7, "bond_A": 2.09, "bader_charge_e": 1.76, "mean_born_charge_e": 2.25, "shift_against_O_pm_per_MV_per_cm": 0.96, "shift_against_O_pm_per_percent_of_strain": -0.97}, "Hf": {"coordination": 6.7, "bond_A": 2.112, "bader_charge_e": 2.72, "mean_born_charge_e": 5.17, "shift_against_O_pm_per_MV_per_cm": 0.66, "shift_against_O_pm_per_percent_of_strain": -0.65}, "O": {"coordination": 3.4, "bond_A": 2.11, "bader_charge_e": -1.37, "mean_born_charge_e": -2.58}}, "mean_stress_in_the_plane_GPa": -10.2, "anions'_mean_polar_shift_A": 0.288, "vacancies'_and_guest_anions'_sites": [{"what": "anion vacancy", "bonded_sites": ["Hf", "Hf", "Mg"], "nearest_dopant_A": 2.0}], "effective_polar_frequency_per_cm": 327, "ions'_part_of_the_permittivity_33": {"linear": 16.4, "between fields of ±1 MV/cm": 16.4}, "with_the_ions_clamped": {"e33_C_per_m2": 0.63, "C33_GPa": 466}, "ions'_part_of_e33_C_per_m2": {"linear": -1.27, "between strains of ±0.5%": -1.27}}}, "tetragonal (P4₂/nmc)": {"orientation": "It has its fourfold axis along the film's normal.", "mean_static_permittivity": {"r²SCAN+rVV10": 51.9, "r²SCAN": 28.6, "PBEsol": 52.9, "LDA": 47.9}, "static_permittivity_normal_to_the_film": {"r²SCAN+rVV10": 18.2, "r²SCAN": 17.8, "PBEsol": 19.6, "LDA": 19.0}, "static_permittivity's_principal_values": {"r²SCAN+rVV10": [18.0, 56.5, 81.2], "r²SCAN": [17.8, 28.1, 39.8], "PBEsol": [19.4, 60.7, 78.7], "LDA": [18.9, 52.3, 72.5]}, "mean_optical_permittivity": {"r²SCAN+rVV10": 4.69, "r²SCAN": 4.6, "PBEsol": 5.09, "LDA": 5.13}, "gap_eV": {"r²SCAN+rVV10": 4.82, "r²SCAN": 4.89, "PBEsol": 4.31, "LDA": 4.3, "HSE06": 5.99}, "lattice_constants_A": {"r²SCAN+rVV10": [5.118, 4.915, 5.19], "r²SCAN": [5.134, 4.927, 5.258], "PBEsol": [5.116, 4.915, 5.185], "LDA": [5.07, 4.876, 5.124]}, "share_of_Hf_and_Zr_with_eight_bonds_of_those_that_vacancies_allow": {"r²SCAN+rVV10": 0.81, "r²SCAN": 0.29, "PBEsol": 0.74, "LDA": 0.88}, "no_value": {"r²SCAN+rVV10": "It's unstable against some strain, so nothing that rests on its stiffness is given."}, "what_explains_them_in_r²SCAN+rVV10": {"angles_deg": [89.1, 90.8, 90.0], "volume_per_cation_site_A3": 32.63, "density_g_per_cm3": 10.44, "by_element": {"Mg": {"coordination": 5.0, "bond_A": 2.07, "bader_charge_e": 1.77, "mean_born_charge_e": 2.25, "shift_against_O_pm_per_MV_per_cm": 0.67}, "Hf": {"coordination": 6.5, "bond_A": 2.123, "bader_charge_e": 2.73, "mean_born_charge_e": 5.22, "shift_against_O_pm_per_MV_per_cm": 0.52}, "O": {"coordination": 3.3, "bond_A": 2.122, "bader_charge_e": -1.37, "mean_born_charge_e": -2.6}}, "mean_stress_in_the_plane_GPa": -4.4, "anions'_mean_tetragonal_shift_along_a_b_c_A": [0.01, 0.01, 0.27], "vacancies'_and_guest_anions'_sites": [{"what": "anion vacancy", "bonded_sites": ["Hf", "Hf", "Hf", "Mg"], "nearest_dopant_A": 2.0}], "effective_polar_frequency_per_cm": 182, "ions'_part_of_the_permittivity_33": {"linear": 13.7, "between fields of ±1 MV/cm": 13.7}}}, "monoclinic (P2₁/c)": {"orientation": "It has its long axis (when stress-free) along the film's normal and its twofold axis in the film's plane.", "mean_static_permittivity": {"r²SCAN+rVV10": 16.2, "r²SCAN": 16.5, "PBEsol": 17.1, "LDA": 16.4}, "static_permittivity_normal_to_the_film": {"r²SCAN+rVV10": 14.2, "r²SCAN": 14.5, "PBEsol": 14.8, "LDA": 14.2}, "static_permittivity's_principal_values": {"r²SCAN+rVV10": [13.7, 17.0, 17.9], "r²SCAN": [14.0, 17.5, 18.2], "PBEsol": [14.4, 18.0, 18.9], "LDA": [13.8, 17.2, 18.2]}, "mean_optical_permittivity": {"r²SCAN+rVV10": 4.55, "r²SCAN": 4.52, "PBEsol": 4.92, "LDA": 4.95}, "gap_eV": {"r²SCAN+rVV10": 4.44, "r²SCAN": 4.54, "PBEsol": 3.99, "LDA": 3.91, "HSE06": 5.61}, "lattice_constants_A": {"r²SCAN+rVV10": [5.118, 4.915, 5.333], "r²SCAN": [5.134, 4.927, 5.361], "PBEsol": [5.116, 4.915, 5.345], "LDA": [5.07, 4.876, 5.297]}, "what_explains_them_in_r²SCAN+rVV10": {"angles_deg": [98.1, 90.0, 90.0], "volume_per_cation_site_A3": 33.21, "density_g_per_cm3": 10.26, "by_element": {"Mg": {"coordination": 5.8, "bond_A": 2.095, "bader_charge_e": 1.76, "mean_born_charge_e": 2.26, "shift_against_O_pm_per_MV_per_cm": 0.53}, "Hf": {"coordination": 6.6, "bond_A": 2.104, "bader_charge_e": 2.71, "mean_born_charge_e": 5.11, "shift_against_O_pm_per_MV_per_cm": 0.39}, "O": {"coordination": 3.4, "bond_A": 2.104, "bader_charge_e": -1.36, "mean_born_charge_e": -2.55}}, "mean_stress_in_the_plane_GPa": -10.0, "vacancies'_and_guest_anions'_sites": [{"what": "anion vacancy", "bonded_sites": ["Hf", "Hf", "Mg"], "nearest_dopant_A": 2.0}], "effective_polar_frequency_per_cm": 364, "ions'_part_of_the_permittivity_33": {"linear": 9.8, "between fields of ±1 MV/cm": 9.8}}}}, "changes": {"from": "HfO2 with Mg on 3.12% of the cation sites and compensating vacancies on 1.56% of the O sites, as a (001) film at 0% biaxial strain", "the polar phase's static permittivity normal to the film": {"r²SCAN+rVV10": -0.6, "r²SCAN": -0.9, "PBEsol": -0.6, "LDA": -0.4, "methods_agree_on_the_sign": "yes"}, "the polar phase's e33, in C/m²": {"r²SCAN+rVV10": 0.61, "r²SCAN": 0.66, "PBEsol": 0.61, "LDA": 0.57, "methods_agree_on_the_sign": "yes"}, "the polar phase's d33 with its plane clamped, in pm/V": {"r²SCAN+rVV10": 1.63, "r²SCAN": 1.75, "PBEsol": 1.71, "LDA": 1.59, "methods_agree_on_the_sign": "yes"}, "the monoclinic phase's static permittivity normal to the film, with its long axis (when stress-free) along the film's normal and its twofold axis in the film's plane": {"r²SCAN+rVV10": -0.3, "r²SCAN": -0.4, "PBEsol": -0.4, "LDA": -0.2, "methods_agree_on_the_sign": "too close to tell"}}, "r²SCAN+rVV10_structure_of_the_polar_phase": {"cell_A": [[10.237, 0.0, 0.0], [0.0, 9.83, 0.0], [-0.025, 0.02, 10.242]], "fractional_positions": {"Mg": "0.9742 0.9710 0.9890", "Hf": "0.9820 0.9902 0.5036; 0.0153 0.7616 0.7534; 0.0153 0.7623 0.2503; 0.9843 0.4870 0.9987; 0.9821 0.4942 0.5032; 0.0156 0.2572 0.7483; 0.0101 0.2656 0.2655; 0.7691 0.9890 0.7518; 0.7726 0.9902 0.2461; 0.7345 0.7606 0.0015; 0.7324 0.7615 0.5005; 0.7670 0.4897 0.7518; 0.7658 0.4932 0.2485; 0.7379 0.2531 0.0024; 0.7319 0.2585 0.5005; 0.4813 0.9887 0.0010; 0.4820 0.9898 0.5003; 0.5171 0.7606 0.7502; 0.5166 0.7624 0.2516; 0.4891 0.4941 0.9983; 0.4829 0.4911 0.4980; 0.5195 0.2589 0.7487; 0.5181 0.2588 0.2499; 0.2635 0.9872 0.7539; 0.2622 0.9892 0.2515; 0.2284 0.7633 0.0021; 0.2321 0.7605 0.5007; 0.2663 0.4947 0.7469; 0.2660 0.4917 0.2441; 0.2502 0.2640 0.9880; 0.2348 0.2599 0.4991", "O": "0.8668 0.8472 0.8733; 0.8792 0.8509 0.6251; 0.8698 0.8544 0.3767; 0.8735 0.8420 0.1284; 0.9370 0.5840 0.8180; 0.8134 0.5884 0.5690; 0.9341 0.5883 0.3188; 0.8133 0.5821 0.0623; 0.8718 0.3479 0.8768; 0.8793 0.3527 0.6257; 0.8673 0.3557 0.3786; 0.8858 0.3522 0.1285; 0.9366 0.0849 0.8067; 0.8122 0.0864 0.5664; 0.9364 0.0891 0.3230; 0.8389 0.0941 0.0735; 0.6177 0.8978 0.8770; 0.6293 0.8983 0.6257; 0.6197 0.8993 0.3752; 0.6290 0.9009 0.1252; 0.6841 0.6613 0.8169; 0.5626 0.6641 0.5651; 0.6841 0.6631 0.3178; 0.5642 0.6644 0.0703; 0.6219 0.3959 0.8748; 0.6304 0.3981 0.6244; 0.6186 0.3978 0.3741; 0.6345 0.3946 0.1239; 0.6848 0.1600 0.8203; 0.5634 0.1626 0.5675; 0.6868 0.1629 0.3158; 0.5666 0.1593 0.0678; 0.3692 0.8515 0.8768; 0.3785 0.8530 0.6268; 0.3692 0.8522 0.3763; 0.3778 0.8530 0.1261; 0.4364 0.5883 0.8156; 0.3142 0.5878 0.5659; 0.4332 0.5868 0.3133; 0.3122 0.5832 0.0623; 0.3749 0.3568 0.8698; 0.3813 0.3525 0.6228; 0.3673 0.3534 0.3708; 0.3873 0.3543 0.1205; 0.4307 0.0915 0.8228; 0.3132 0.0880 0.5696; 0.4331 0.0881 0.3176; 0.3033 0.0883 0.0678; 0.1191 0.8951 0.8768; 0.1290 0.8984 0.6268; 0.1188 0.8978 0.3780; 0.1259 0.8993 0.1272; 0.1845 0.6624 0.8189; 0.0647 0.6638 0.5695; 0.1861 0.6621 0.3177; 0.0686 0.6520 0.0759; 0.1232 0.3971 0.8745; 0.1312 0.3976 0.6238; 0.1182 0.4019 0.3744; 0.1296 0.3612 0.1199; 0.1820 0.1603 0.8242; 0.0640 0.1657 0.5636; 0.1812 0.1629 0.3148"}}, "notes_on_the_results": {"doubts": ["In r²SCAN and PBEsol the tetragonal cell has distorted with the cell's own period, and only 29 to 74% of the Hf and Zr that could have eight bonds keep them. That can halve its permittivity.", "In r²SCAN+rVV10 the tetragonal cell would deform if it were wholly free, so its permittivity is only that of a held cell. The other methods weren't tested for that.", "The methods disagree widely on the tetragonal phase's mean static permittivity: from 28.6 to 52.9."]}, "run_times": ["one phase's search with PET-MAD, and its r²SCAN+rVV10 relaxations in our DFT code, 3 runs (95 atoms): 520 to 894 s each on 4 vCPUs (AMD EPYC).", "one phase's search with PET-MAD, and its r²SCAN+rVV10 relaxations in our DFT code, 3 runs (95 atoms): 533 to 1,106 s each on 8 vCPUs (AMD EPYC).", "one phase's r²SCAN+rVV10 relaxations in our DFT code as a clamped film, with starts and steps from PET-MAD, 3 runs (95 atoms): 139 to 445 s each on 8 vCPUs (AMD EPYC, Intel Xeon).", "r²SCAN+rVV10 relaxations and responses to fields and strains, for 3 phases, in our DFT code (95 atoms): 11,028 s on 16 vCPUs (Intel Xeon).", "the phases relaxed again in r²SCAN, in our DFT code, with steps from PET-MAD (95 atoms): 729 s on 8 vCPUs (Intel Xeon).", "r²SCAN relaxations and responses to fields and strains, for 3 phases, in our DFT code (95 atoms): 3,951 s on 16 vCPUs (Intel Xeon).", "the phases relaxed again in PBEsol, in our DFT code, with steps from PET-MAD (95 atoms): 239 s on 8 vCPUs (Intel Xeon).", "PBEsol relaxations and responses to fields and strains, for 3 phases, in our DFT code (95 atoms): 2,409 s on 16 vCPUs (Intel Xeon).", "the phases relaxed again in LDA, in our DFT code, with steps from PET-MAD (95 atoms): 597 s on 8 vCPUs (Intel Xeon).", "LDA relaxations and responses to fields and strains, for 3 phases, in our DFT code (95 atoms): 1,742 s on 16 vCPUs (Intel Xeon).", "HSE06 single points in our DFT code, with a search for lower electronic states (95 atoms): 2,404 s on 16 vCPUs (Intel Xeon Platinum 8488C)."]}